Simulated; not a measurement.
{"formula": "SmOBr", "space_group": "P4/nmm", "property": "refractive index and optical absorption", "method": {"name": "r²SCAN+rVV10 by independent particles, moved to HSE06's gap, without excitons, local fields, phonons or spin–orbit coupling", "program": "our DFT code"}, "notes": ["Local fields would lower the index and the absorption most for light polarised perpendicular to its layers. In our tests on four layered semiconductors, that index less the one within the layers was 0.2 to 0.6 too high, so a large birefringence may be half the real one, and a small one many times too small or of the wrong sign. The 4f electrons of Sm are held in the core, so every transition from or to them is missing, and the real crystal can absorb light below these onsets.", "The remaining notes are on the crystal's structure and ground state.", "Sm is calculated as trivalent, with its 4f electrons held in the core, so their moment and levels are left out. Its PAW file is pslibrary's, regenerated with an added f projector that was set by agreement with VASP.", "The gap in r²SCAN+rVV10 is usually too narrow, but the 4f levels that are left out, above all Pr's and Tb's, can really lie inside a wide gap, and make the real one narrower still."], "values": {"refractive_index_at_long_wavelengths": 2.03, "electronic_permittivity": 4.12, "refractive_index_at_589_nm": 2.07, "refractive_index_at_589_nm_by_polarisation": {"across c": 2.1, "along c": 2.02}, "birefringence_at_long_wavelengths": 0.077, "birefringence_at_589_nm": 0.081, "abbe_number": 36, "onset_of_direct_absorption_at_1_per_μm_eV": 6.18, "onset_above_band_gap_eV": 0.59, "onset_of_direct_absorption_at_10_per_μm_eV": 6.33, "direct_absorption_at_589_nm_per_μm": 0, "efficiency_of_an_ideal_solar_cell_0.5_μm_thick_by_direct_absorption_percent": 0.0}, "structure": {"origin_choice": 2, "cell": {"a": 3.94, "c": 7.909}, "sites": [["Sm", "2c", 0.25, 0.25, 0.1479], ["O", "2a", 0.75, 0.25, 0], ["Br", "2c", 0.25, 0.25, 0.6531]], "relaxed_in": "r²SCAN+rVV10", "starting_structure": "a measured one from the Crystallography Open Database"}, "ground_state": {"method": "r²SCAN+rVV10", "program": "our DFT code", "energy_above_hull_meV_per_atom": 0, "magnetic_order_without_4f_moments": "none"}, "notes_on_the_results": {"notes": ["Every transition is moved up by 0.73 eV, which makes the least direct gap 5.59 eV, as in HSE06. That is also its band gap.", "The transition across r²SCAN+rVV10's least direct gap, at Γ, is forbidden or nearly so: its Kane energy 2|p|²/m is under 0.01 eV. The first transition at that point whose mean Kane energy is 1 eV or more lies 0.62 eV higher.", "Direct absorption that is under 1 per μm, but can still matter in a thick piece, begins at the least direct gap of 5.59 eV.", "Some polarisation reaches 1 per μm at 6.02 eV, and at 6.21 eV all of them do, a spread of 0.19 eV. By axis, it is first reached at 6.21 eV across c and 6.02 eV along c.", "Up to 13 eV, the mean ε₂, smoothed, has peaks of 6.8 at 7.6 eV and 8.9 at 9.2 eV.", "The onsets share the error of HSE06's gap. In our tests on crystals other than halides to which it gave 4 to 6 eV, HSE06 missed 14 measured band gaps by 0.4 eV on average, nearly always too narrow, and 28 edges of absorption by as much, either way."], "on_the_method": {"known_error": "We have no test with 4f electrons held in the core, and in our tests on 54 other crystals with direct gaps over 1.2 eV, it missed the refractive index measured below the gap by 3% on average."}}, "run_times": {"this_property": ["Our DFT code, HSE06 single point with band energies (6 atoms, 75 k-points, bands at 4 k-points): 31 s on 16 vCPUs (AMD EPYC).", "Our DFT code, r²SCAN+rVV10 single point with independent-particle optics, 2 runs (6 atoms, 128 k-points): 10 s (1 k-point for the optics, 25 empty bands) and 46 s (35 empty bands) on 4 vCPUs (AMD EPYC).", "Together these used 12 vCPU-minutes."]}}